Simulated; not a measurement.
{"material": "amorphous Sc₀.₅Si₀.₅O₁.₅N₀.₁₇ on 4H-SiC", "family": "amorphous insulators on GaN and silicon carbide", "design": {"channel": "4H-SiC", "host": "Sc", "guest": "Si", "share": 0.5, "nitrogen": 0.1}, "what": "one cell of amorphous Sc₀.₅Si₀.₅O₁.₅N₀.₁₇", "formula": "Sc21N7O63Si21", "method": "Quenched from the melt with the learned potential PET-MAD, which also gave the vibrations, and relaxed with its cell in r²SCAN (our DFT code). The gap with vibrations is from one snapshot, so its difference from the gap at rest is noisy. A gap is at Γ. It passes over one filled level for every 20 anions, and up to as many empty ones that are spread over fewer than ten atoms. The optical permittivity is from r²SCAN in VASP.", "check_against_measurements": {"summary": "Barriers for holes were compared with 18 photoemission values from three groups, mostly of simple oxides on GaN. A change of insulator within one group's values was 0.63 eV off, against 1.03 eV for predicting no change, but among the metal oxides alone it was hardly better than predicting no change. Barriers for electrons failed the same check (1.6 eV off, no better than no change), and oxynitrides, the interface's own dipole and the other properties are unchecked.", "properties": {"barrier for holes": {"bar": "missed, with an error in a change of 0.63 eV, where 0.5 was allowed and predicting no change gives 1.03", "least_change_taken_as_resolved": "0.65 eV"}}, "failed": {"barrier for electrons": "an error in a change of 1.63 eV, against a bar of 0.50 and 1.60 for predicting no change"}}, "known_limit": "Against 12 measured cases on GaN and SiC, ten of this method's conduction edges were within about 0.8 eV, as often high as low. MgO's was about 3 eV too low, and that of an oxide of Al and Ti 1.5 eV too high. So a change in the barrier for electrons between insulators was no better than predicting none.", "caveats": ["By our own rule, a cell is partly crystallised if its cations' strongest Bragg peak is over half a perfect crystal's. Glassy ones have 0.15 to 0.4 of it, and some lie between.", "The hybrid's gaps of these glasses can miss those of real films by about 2 eV either way. Silica's is 9.9 eV against a measured 8.9 (Afanas'ev and Stesmans, 2000), and MgO's barriers on GaN are 2.3 eV for holes and 0.1 for electrons, against a measured 1.2 and 2.8 (Supardan and colleagues, 2019)."], "quench_ps": 13.8, "partly_crystallised": false, "density_g_cm3": 2.951, "optical_permittivity_zz": 3.137, "gap_ev": {"r2scan": 4.385, "hse06": 5.531, "dielectric_dependent_pbe0": 6.975, "dielectric_dependent_pbe0_with_vibrations": 6.768}, "cations": {"Sc": {"anions_around": 5.762, "median_bond_angstrom": 2.122}, "Si": {"anions_around": 4.0, "median_bond_angstrom": 1.642}}, "largest_force_left_ev_angstrom": 0.031, "structure_from_learned_potential": {"lattice_angstrom": [[11.414, 0.0, 0.0], [0.0, 11.414, 0.0], [0.0, 0.0, 11.414]], "sites_fractional": [["Si", 0.8383, 0.4008, 0.4934], ["Sc", 0.1633, 0.5215, 0.1432], ["O", 0.8279, 0.1351, 0.2098], ["Si", 0.5368, 0.7231, 0.5769], ["N", 0.2551, 0.3868, 0.0751], ["O", 0.936, 0.1541, 0.4898], ["Si", 0.876, 0.6972, 0.9416], ["Si", 0.6988, 0.184, 0.1616], ["Si", 0.4659, 0.1302, 0.4672], ["O", 0.1176, 0.2355, 0.8942], ["Sc", 0.2317, 0.5799, 0.8295], ["O", 0.1403, 0.2757, 0.4848], ["O", 0.2199, 0.7581, 0.8212], ["O", 0.6136, 0.2075, 0.7662], ["O", 0.5506, 0.7151, 0.1118], ["O", 0.8742, 0.6739, 0.0804], ["O", 0.0867, 0.1008, 0.0794], ["O", 0.3349, 0.1353, 0.1704], ["O", 0.6922, 0.0026, 0.8682], ["Si", 0.3829, 0.4161, 0.0115], ["O", 0.8337, 0.1286, 0.7098], ["O", 0.8425, 0.698, 0.375], ["O", 0.6449, 0.5283, 0.9655], ["Si", 0.0684, 0.1592, 0.5322], ["O", 0.01, 0.0392, 0.3007], ["Si", 0.1344, 0.7661, 0.9383], ["N", 0.0317, 0.835, 0.4206], ["O", 0.6424, 0.6115, 0.3009], ["O", 0.9528, 0.9325, 0.6811], ["Si", 0.7438, 0.503, 0.863], ["O", 0.4036, 0.1375, 0.5956], ["Sc", 0.6115, 0.3558, 0.0154], ["Si", 0.9585, 0.0615, 0.7347], ["Sc", 0.2152, 0.0045, 0.132], ["O", 0.108, 0.5491, 0.7158], ["O", 0.5656, 0.8377, 0.3015], ["Sc", 0.9043, 0.3157, 0.1868], ["Si", 0.0232, 0.1664, 0.9747], ["O", 0.7457, 0.5075, 0.4766], ["Sc", 0.3706, 0.8449, 0.3578], ["Sc", 0.0772, 0.4214, 0.3878], ["Si", 0.487, 0.8322, 0.0623], ["O", 0.5626, 0.7513, 0.7164], ["O", 0.4761, 0.3892, 0.1263], ["O", 0.7932, 0.9886, 0.3922], ["O", 0.2128, 0.9339, 0.296], ["Sc", 0.5199, 0.6293, 0.867], ["O", 0.4384, 0.016, 0.3805], ["N", 0.6512, 0.164, 0.021], ["Si", 0.5861, 0.0418, 0.9561], ["Sc", 0.3097, 0.2886, 0.5536], ["O", 0.4153, 0.6733, 0.2947], ["O", 0.6041, 0.1049, 0.4924], ["O", 0.1442, 0.0467, 0.4839], ["Sc", 0.4385, 0.1902, 0.7844], ["Sc", 0.7722, 0.1758, 0.87], ["O", 0.1933, 0.883, 0.9979], ["Sc", 0.9232, 0.7441, 0.226], ["Si", 0.7262, 0.6314, 0.4146], ["N", 0.0925, 0.5825, 0.471], ["Sc", 0.3404, 0.3126, 0.22], ["O", 0.9953, 0.7731, 0.9116], ["O", 0.8692, 0.5644, 0.8804], ["O", 0.8663, 0.9012, 0.1896], ["N", 0.4739, 0.5994, 0.5325], ["O", 0.2992, 0.4636, 0.558], ["O", 0.2489, 0.7402, 0.4289], ["O", 0.954, 0.0757, 0.8807], ["Si", 0.4203, 0.502, 0.6262], ["O", 0.2731, 0.2737, 0.7302], ["Si", 0.0213, 0.5697, 0.6053], ["Sc", 0.4743, 0.0427, 0.2052], ["N", 0.0676, 0.15, 0.6812], ["O", 0.7504, 0.3587, 0.8634], ["O", 0.9467, 0.4444, 0.5773], ["O", 0.4089, 0.246, 0.4018], ["O", 0.9165, 0.2497, 0.017], ["Sc", 0.7, 0.8644, 0.7617], ["O", 0.7652, 0.7617, 0.8804], ["Sc", 0.3206, 0.577, 0.4192], ["Sc", 0.6246, 0.9255, 0.4486], ["O", 0.2448, 0.06, 0.8025], ["Sc", 0.6488, 0.3553, 0.6882], ["N", 0.4536, 0.0465, 0.8954], ["Sc", 0.3234, 0.9212, 0.8603], ["O", 0.4522, 0.7959, 0.9305], ["O", 0.0957, 0.6771, 0.2547], ["O", 0.6637, 0.5279, 0.7475], ["O", 0.7567, 0.303, 0.5567], ["Si", 0.0996, 0.9606, 0.3801], ["O", 0.7273, 0.3261, 0.1587], ["O", 0.8988, 0.3632, 0.3706], ["Si", 0.5476, 0.7033, 0.2532], ["O", 0.3887, 0.5502, 0.9628], ["O", 0.2481, 0.4508, 0.3099], ["O", 0.3931, 0.5654, 0.7502], ["O", 0.5783, 0.9458, 0.0682], ["Si", 0.8722, 0.011, 0.2746], ["O", 0.1561, 0.6352, 0.9956], ["O", 0.6031, 0.1421, 0.2532], ["Sc", 0.8956, 0.8281, 0.5479], ["O", 0.4812, 0.3731, 0.641], ["O", 0.4546, 0.332, 0.9156], ["Sc", 0.7771, 0.1164, 0.5421], ["O", 0.9312, 0.6785, 0.6202], ["O", 0.6679, 0.7266, 0.5067], ["O", 0.4753, 0.8392, 0.5194], ["Si", 0.1766, 0.1812, 0.777], ["O", 0.7324, 0.9247, 0.5977], ["O", 0.0349, 0.4248, 0.2079], ["Si", 0.1106, 0.7103, 0.396], ["O", 0.3853, 0.8864, 0.1501]]}, "structure_after_r2scan": {"lattice_angstrom": [[11.605, 0.008, -0.214], [0.008, 11.265, -0.168], [-0.214, -0.168, 11.369]], "sites_fractional": [["Si", 0.8417, 0.3971, 0.491], ["Sc", 0.1584, 0.517, 0.139], ["O", 0.8206, 0.1315, 0.2116], ["Si", 0.5394, 0.7187, 0.5752], ["N", 0.2629, 0.3898, 0.0711], ["O", 0.9333, 0.1552, 0.4929], ["Si", 0.8804, 0.6962, 0.9406], ["Si", 0.6947, 0.1877, 0.1641], ["Si", 0.4663, 0.131, 0.4728], ["O", 0.1122, 0.2473, 0.9008], ["Sc", 0.2359, 0.5803, 0.8298], ["O", 0.1374, 0.2753, 0.4862], ["O", 0.2155, 0.7599, 0.8219], ["O", 0.6152, 0.2043, 0.7635], ["O", 0.5435, 0.7151, 0.1077], ["O", 0.8847, 0.6682, 0.0785], ["O", 0.0883, 0.1164, 0.0899], ["O", 0.3383, 0.1379, 0.1708], ["O", 0.6908, 0.0014, 0.8723], ["Si", 0.3877, 0.4204, 0.0116], ["O", 0.8381, 0.1286, 0.7169], ["O", 0.8374, 0.7029, 0.3772], ["O", 0.6469, 0.5366, 0.9616], ["Si", 0.0651, 0.1615, 0.5353], ["O", 0.0026, 0.0365, 0.3021], ["Si", 0.1345, 0.7676, 0.9388], ["N", 0.0335, 0.8306, 0.4145], ["O", 0.6415, 0.6107, 0.2944], ["O", 0.9611, 0.938, 0.6685], ["Si", 0.7414, 0.5042, 0.8603], ["O", 0.4026, 0.1342, 0.5983], ["Sc", 0.6146, 0.3644, 0.0185], ["Si", 0.9651, 0.0641, 0.7349], ["Sc", 0.2146, 0.0112, 0.135], ["O", 0.1109, 0.5472, 0.7158], ["O", 0.5663, 0.8405, 0.2995], ["Sc", 0.9059, 0.306, 0.1866], ["Si", 0.0249, 0.1681, 0.9754], ["O", 0.7504, 0.5038, 0.4661], ["Sc", 0.3678, 0.8452, 0.3563], ["Sc", 0.0805, 0.4186, 0.3835], ["Si", 0.4804, 0.8343, 0.0609], ["O", 0.5665, 0.7505, 0.7157], ["O", 0.4807, 0.3975, 0.1283], ["O", 0.7905, 0.9872, 0.3935], ["O", 0.2089, 0.9366, 0.2967], ["Sc", 0.5177, 0.6336, 0.8685], ["O", 0.4385, 0.016, 0.3814], ["N", 0.646, 0.1676, 0.0218], ["Si", 0.5833, 0.0417, 0.9546], ["Sc", 0.3052, 0.2853, 0.5575], ["O", 0.4182, 0.6734, 0.2929], ["O", 0.6031, 0.1053, 0.4997], ["O", 0.1394, 0.0462, 0.4877], ["Sc", 0.4423, 0.1937, 0.7839], ["Sc", 0.7694, 0.1752, 0.8738], ["O", 0.1911, 0.8882, 0.0003], ["Sc", 0.9228, 0.7406, 0.2304], ["Si", 0.7259, 0.6299, 0.411], ["N", 0.086, 0.5807, 0.4718], ["Sc", 0.3451, 0.3174, 0.2168], ["O", 0.9968, 0.7712, 0.9118], ["O", 0.8676, 0.5625, 0.8751], ["O", 0.8579, 0.8946, 0.1902], ["N", 0.4774, 0.591, 0.5321], ["O", 0.3005, 0.4626, 0.5525], ["O", 0.2507, 0.7346, 0.4248], ["O", 0.9726, 0.0649, 0.8804], ["Si", 0.4201, 0.5, 0.6261], ["O", 0.2728, 0.2757, 0.7364], ["Si", 0.0212, 0.569, 0.6061], ["Sc", 0.4764, 0.0448, 0.209], ["N", 0.067, 0.1587, 0.6844], ["O", 0.7451, 0.3589, 0.8673], ["O", 0.9453, 0.4433, 0.5816], ["O", 0.4083, 0.2475, 0.4098], ["O", 0.9087, 0.2399, 0.0113], ["Sc", 0.7038, 0.8628, 0.7612], ["O", 0.7702, 0.7647, 0.8835], ["Sc", 0.3303, 0.5744, 0.4136], ["Sc", 0.6248, 0.9233, 0.4525], ["O", 0.2331, 0.0651, 0.8177], ["Sc", 0.6475, 0.3501, 0.6829], ["N", 0.4546, 0.0447, 0.8851], ["Sc", 0.3166, 0.9248, 0.8581], ["O", 0.4434, 0.7974, 0.9274], ["O", 0.0929, 0.665, 0.2544], ["O", 0.6633, 0.5242, 0.7411], ["O", 0.7584, 0.302, 0.5526], ["Si", 0.0966, 0.9593, 0.3787], ["O", 0.7317, 0.3292, 0.161], ["O", 0.9041, 0.3596, 0.3692], ["Si", 0.5465, 0.7042, 0.2497], ["O", 0.3912, 0.5536, 0.9606], ["O", 0.248, 0.4495, 0.3059], ["O", 0.3923, 0.5715, 0.7472], ["O", 0.5717, 0.9484, 0.0677], ["Si", 0.8656, 0.0076, 0.2766], ["O", 0.1614, 0.6367, 0.9951], ["O", 0.6006, 0.1533, 0.255], ["Sc", 0.899, 0.8261, 0.5417], ["O", 0.4768, 0.3691, 0.6473], ["O", 0.4595, 0.3352, 0.9166], ["Sc", 0.7801, 0.1144, 0.5457], ["O", 0.9343, 0.6809, 0.6217], ["O", 0.6656, 0.7214, 0.5061], ["O", 0.4774, 0.8343, 0.5155], ["Si", 0.1741, 0.1906, 0.7856], ["O", 0.7359, 0.9227, 0.5989], ["O", 0.0384, 0.4113, 0.2022], ["Si", 0.1123, 0.704, 0.3959], ["O", 0.3836, 0.8884, 0.1505]]}, "run_times": ["r²SCAN and HSE06 on the channel's crystal in our DFT code (8 atoms): 8 s on 16 vCPUs (Intel Xeon).", "melt, quench and vibrations of the glass with PET-MAD, 6 runs (112 atoms): 2,454 to 2,756 s each on 4 vCPUs (AMD EPYC).", "r²SCAN relaxation of the glass in our DFT code, 6 runs (112 atoms): 258 to 457 s each on 16 vCPUs (Intel Xeon).", "levels of the glass in our DFT code, once with HSE06 and twice with dielectric-dependent PBE0, 6 runs (112 atoms): 338 to 766 s each on 16 vCPUs (Intel Xeon).", "melt and quench of the insulator on the channel with PET-MAD, 10 runs (286 atoms): 580 to 1,514 s each on 16 vCPUs (AMD EPYC, Intel Xeon).", "r²SCAN relaxation of the stack in our DFT code, 10 runs (382 atoms): 245 to 644 s each on 16 vCPUs (Intel Xeon)."]}